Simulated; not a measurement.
{"formula": "Nb4NiRu5", "space_group": "C2/m", "property": "relaxed structure and formation energy", "method": {"name": "r²SCAN", "program": "dft", "known_error": "On magnetic metals in our tests, it missed measured formation enthalpies by 0.08 eV per atom and volumes by 2% on average. Its competing phases and elements may have used any of our builds. Put on one zero, their energies agreed within 0.13 meV per atom in nine of ten, but about one magnetic run in fifty ended in another state."}, "notes": ["A learned potential took the relaxation's first steps, and DFT finished it. No distortion of lower symmetry was looked for, except any that an order of spins or orbitals brings, so the crystal may be unstable against one.", "The hull is built from a list of measured and predicted phases of these elements, in the same method. Most of those were relaxed by a learned potential and then loosely by DFT, which in a few left the potential's cell as it was.", "In our tests the cohesive energies of 22 transition metals missed by 0.4 eV per atom on average, and a compound carries its elements' errors in proportion.", "The states at the Fermi level are averaged over about 0.1 eV.", "A label such as Nb1 counts that element's sites, in the structure's order.", "The formation energy is relative to bcc Nb, ferromagnetic fcc Ni and hcp Ru.", "Our list of phases has no other structure of this formula, so none was compared."], "caution": "Some of these results are doubtful; see the notes after them.", "values": {"formation_energy_eV_per_atom": -0.257, "energy_above_hull_meV_per_atom": 40, "cohesive_energy_eV_per_atom": 6.44, "band_gap_eV": 0.0, "states_at_fermi_level_per_eV_per_atom": 0.52, "unenhanced_sommerfeld_coefficient_mJ_per_K2_per_mol_of_atoms": 1.23, "density_g_per_cm3": 10.27, "volume_Å3_per_atom": 15.13, "magnetic_order": "antiferromagnetic", "kind_of_order_is_decided_in_this_method": true, "net_moment_μB_per_formula_unit": 0.0, "dimensions_of_bonding": 3, "is_polar": false, "nearest_neighbours_Å": {"Nb–Ru": 2.58, "Nb–Ni": 2.64, "Ni–Ru": 2.67}, "neighbours": {"Nb1": "7 Ru at 2.58 to 2.76 Å, 1 Ni at 2.64 Å and 5 Nb (2 at 3.11, 2 at 3.21 and 1 at 3.44 Å)", "Nb2": "8 Ru at 2.65 to 3.02 Å, 2 Ni at 2.77 Å and 4 Nb (2 at 3.11, 1 at 3.33 and 1 at 3.44 Å)", "Ni": "6 Nb (2 at 2.64 and 4 at 2.77 Å) and 6 Ru (2 at 2.67 and 4 at 2.92 Å) [cuboctahedron]", "Ru1": "2 Ni at 2.67 Å, 4 Nb at 2.69 Å and 6 Ru (2 at 2.75 and 4 at 2.96 Å) [cuboctahedron]", "Ru2": "7 Nb at 2.58 to 3.02 Å and 6 Ru at 2.75 to 3.06 Å", "Ru3": "6 Nb at 2.58 to 2.75 Å, 2 Ni at 2.92 Å and 5 Ru (2 at 2.96, 2 at 2.98 and 1 at 3.06 Å)"}, "lowest_mixture_of_other_formulas": [{"formula": "Nb3Ru5", "space_group": "Pbam", "share_of_atoms": 0.533, "formation_energy_eV_per_atom": -0.292, "structure_is_from": "our own calculations"}, {"formula": "NbRu", "space_group": "Immm", "share_of_atoms": 0.333, "formation_energy_eV_per_atom": -0.309, "structure_is_by_analogy": true}, {"formula": "NbNi3", "space_group": "Pmmn", "share_of_atoms": 0.133, "formation_energy_eV_per_atom": -0.281, "structure_is_from": "the Materials Project"}], "energy_above_that_mixture_meV_per_atom": 40}, "structure": {"cell": {"a": 14.32, "b": 4.223, "c": 5.335, "beta": 110.33}, "sites": [["Nb", "4i", 0.1958, 0, 0.1306], ["Nb", "4i", 0.418, 0, 0.6574], ["Ni", "2a", 0, 0, 0], ["Ru", "2c", 0, 0, 0.5], ["Ru", "4i", 0.203, 0, 0.62], ["Ru", "4i", 0.3846, 0, 0.1352]], "relaxed_in": "r²SCAN", "before_relaxation": {"source": "a calculated one from the Alexandria database", "space_group": "C2/m", "cell": {"a": 14.416, "b": 4.247, "c": 5.393, "beta": 109.85}, "sites": [["Nb", "4i", 0.1962, 0, 0.1313], ["Nb", "4i", 0.4171, 0, 0.6567], ["Ni", "2a", 0, 0, 0], ["Ru", "2c", 0, 0, 0.5], ["Ru", "4i", 0.2028, 0, 0.6204], ["Ru", "4i", 0.3859, 0, 0.1364]]}}, "notes_on_the_results": {"notes": ["DFT often gives a metal weak moments that the real one lacks, so this one's may not be real."]}, "run_times": {"relaxation_and_ground_state": ["The learned potential PET-OMat, first guess at the structure, which DFT may not use (10 atoms): 8 s on 4 vCPUs (AMD EPYC).", "r²SCAN single point, 2 runs (10 atoms): 14 s (200 k-points, light settings) and 17 s (72 k-points, spin-polarised) on 4 vCPUs (AMD EPYC).", "r²SCAN single point, 13 runs (spin-polarised): from 10 s (10 atoms, 240 k-points, light settings) to 72 s (20 atoms, 288 k-points) on 16 vCPUs (AMD EPYC), summing to 5.7 min.", "r²SCAN relaxation, 2 runs (spin-polarised): 34 s (10 atoms, 243 k-points, 7 steps) and 2.0 min (20 atoms, 288 k-points, 5 steps) on 16 vCPUs (AMD EPYC).", "r²SCAN single point with band energies, 2 runs (20 atoms, 288 k-points, spin-polarised): 1.7 min (bands at 213 k-points) and 1.9 min (bands at 214 k-points) on 16 vCPUs (AMD EPYC).", "Together these used 3.2 vCPU-hours."]}}